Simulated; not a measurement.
{"formula": "BaMgIn2Ga", "space_group": "I-4m2", "property": "orbital make-up of the electronic states", "method": {"name": "r²SCAN, with Löwdin's projections of the states", "program": "our DFT code", "known_error": "In our tests on 61 crystals, our DFT code and VASP agreed within 0.05 eV on a centre and 1 point on a share nine times in ten, but another choice of orbitals often changes a share by 10 to 60% of itself, and typically moves a centre by 0.1 eV, or by 0.3 for an early metal's d and 0.7 for a metal's p."}, "notes": ["Our DFT code projects the states on free atoms' orbitals, made orthogonal by Löwdin's method, and our own script averages over energy, so counts and shares are approximate.", "A shell's centre is the mean energy of the middle 80% of its filled states, over all its element's atoms, and its marks are the means around their 10% and 90% points. Its count includes its share of the bonds, so a formally empty shell has one too.", "Energies are from the Fermi level, and states are counted down to −17 eV. A shell may have gaps between its marks, so its centre is a mean and needn't be a level. Weight in a distant band can pull a mark far out, and the centre too.", "Densities of states are of both spins, and are converged to about 5%, except beside narrow peaks and in dips. Those at the Fermi level are averaged over about 0.1 eV, so beside a steep edge they take in its tail.", "The rest of the states lies in shells that aren't named, such as most elements' outer s, or in no orbital, as between the atoms. Most metals' empty p shells aren't projected on, so their neighbours' counts and shares take in part of that weight.", "The empty d shell of Ba is projected on for the shares, and not for the counts.", "The d shell of Ba is wide enough to take in part of the neighbours' states, so its weight at the Fermi level can be too high.", "These states are calculated without spin–orbit coupling, which would split Ba 5p and In 5p."], "values": {"filled_shells": {"Ba 5p": {"electrons_per_atom": 6.0, "centre_eV": -13.87, "lower_mark_eV": -14.0, "upper_mark_eV": -13.5}, "In 5s": {"electrons_per_atom": 1.3, "centre_eV": -5.7, "lower_mark_eV": -8.0, "upper_mark_eV": -2.4}, "In 5p": {"electrons_per_atom": 2.7, "centre_eV": -2.18, "lower_mark_eV": -6.6, "upper_mark_eV": -0.5}, "Ga 4s": {"electrons_per_atom": 1.2, "centre_eV": -6.19, "lower_mark_eV": -8.2, "upper_mark_eV": -2.8}, "Ga 4p": {"electrons_per_atom": 2.4, "centre_eV": -2.7, "lower_mark_eV": -6.5, "upper_mark_eV": -0.7}}, "states_at_the_fermi_level_per_eV_per_atom": 0.34, "mean_states_per_eV_per_atom_in_ranges_from_the_fermi_level": {"−1.5 to 0 eV": 0.51, "−0.3 to 0 eV": 0.38, "0 to 0.3 eV": 0.25, "0 to 1.5 eV": 0.38}, "shares_at_the_fermi_level_percent": {"In 5p": 47, "Ba 5d": 26, "Ga 4p": 13, "Ga 4s": 3, "In 5s": 3, "the rest": 8}, "states_at_the_fermi_level_per_eV_per_atom_of_its_element": {"Ba 5d": 0.44, "In 5s": 0.025, "In 5p": 0.4, "Ga 4s": 0.055, "Ga 4p": 0.23}}, "structure": {"cell": {"a": 4.745, "c": 12.355}, "sites": [["Ba", "2a", 0, 0, 0], ["Mg", "2c", 0, 0.5, 0.25], ["In", "4e", 0, 0, 0.3823], ["Ga", "2d", 0, 0.5, 0.75]], "relaxed_in": "r²SCAN", "starting_structure": "a calculated one from the Alexandria database"}, "ground_state": {"method": "r²SCAN", "program": "our DFT code", "energy_above_hull_meV_per_atom": 56, "magnetic_order": "none"}, "notes_on_the_results": {"notes": ["Within 1.5 eV of the Fermi level the density of states, per eV and atom and averaged over about 0.1 eV, is highest (0.76) at −1.05 eV. It stays above half of that from −1.93 to −0.48 eV, which reaches beyond those 1.5 eV. Within 1.5 eV of the Fermi level it is lowest (0.21) at +0.20 eV."]}, "run_times": {"this_property": ["Our DFT code, r²SCAN single point with density of states, 2 runs (5 atoms, 8×8×8 k-mesh, 15×15×15 k-mesh for the density of states): 62 to 69 s each on 4 vCPUs (AMD EPYC).", "Of these, the runs added for the analysis of the shells (methods run: r²SCAN) used 4.1 vCPU-minutes.", "Of these, the runs added for the analysis of the Fermi level (methods run: r²SCAN) used 4.6 vCPU-minutes.", "A calculation may also rest on runs that weren't added for it."]}}